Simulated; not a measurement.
{"formula": "Ca2Ru2Al", "space_group": "Immm", "property": "optical response and colour of a metal", "method": {"name": "r²SCAN", "program": "dft", "known_error": "In our tests on 21 metals, its reflectance near 633 nm missed the measured one by 4 percentage points in the median, but by 19 to 28 in copper, TiN and AuAl₂, and in an earlier test by 38 in VN."}, "notes": ["The spectrum is that of independent particles, without local fields or spin–orbit coupling. The free electrons' damping isn't calculated, but taken as 0.1 eV. The transitions between bands are smeared by 0.1 eV, and their lifetimes, which would smooth peaks and dips, are left out.", "A reflectance is a flat surface's at normal incidence, and the colour is that of its mirror reflection in daylight. They and ε are means over polarisations. The film is free-standing and has that mean ε, and the sunlight is AM1.5G. The sphere is far smaller than the wavelength, and a value for a range is a mean over photon energy. The dip is the lowest clear local minimum from 390 to 750 nm, and its place is only rough.", "The lowest plasmon is taken as the first energy at which ε₁ rises through zero with an ε₂ under 2, or under 5 if that zero is sharp. The strongest peak of energy loss can lie far higher."], "values": {"unscreened_plasma_energy_of_free_electrons_eV": 4.7, "least_unscreened_plasma_energy_over_polarisations_eV": 2.12, "polarisation_of_plasmon_and_onset": "along b", "lowest_plasmon_eV": 7.89, "interband_onset_eV": null, "reflectance_percent": {"450 nm": 49, "550 nm": 56, "633 nm": 57, "650 nm": 56}, "permittivity_at_633_nm": {"ε1": -2.6, "ε2": 20}, "dip_in_reflectance": {"wavelength_nm": 420, "reflectance_percent": 46}, "interband_ε2": {"0.5 eV": 26, "0.75 eV": 14, "1 eV": 19, "1.25 eV": 19, "1.5 eV": 20, "2 eV": 19, "3 eV": 12, "5 eV": 3.9}, "plasmonic_quality_−ε1/ε2_at_633_nm": 0.13, "colour_CIELAB": {"L*": 79, "a*": -1, "b*": 6, "C*": 6}, "sunlight_absorbed_by_an_opaque_piece_percent": 44, "daylight_through_a_10_nm_film_percent": 29, "width_of_hyperbolic_range_eV": 0.24, "absorption_of_a_small_sphere_in_water_um2_per_um3": {"400 to 700 nm": 16, "700 to 1350 nm": 4.8}, "mean_interband_ε2_from_800_to_2500_nm": 18}, "structure": {"cell": {"a": 4.305, "b": 5.116, "c": 9.482}, "sites": [["Ca", "4i", 0, 0, 0.3009], ["Ru", "4g", 0, 0.2664, 0], ["Al", "2b", 0, 0.5, 0.5]], "relaxed_in": "r²SCAN", "starting_structure": "a calculated one from the Alexandria database"}, "ground_state": {"method": "r²SCAN", "program": "dft", "energy_above_hull_meV_per_atom": 89, "magnetic_order": "none"}, "notes_on_the_results": {"notes": ["The free electrons' plasma energy is 4.70 eV (4.7 along a, 6.3 along b and 2.1 along c). The plasmon is given for light polarised along b, where the crystal conducts best. With the transitions between bands, the lowest plasmon lies at 7.89 eV, where that polarisation's ε₁ rises through zero and ε₂, with the free electrons' part, is 1.7. By axis, the lowest plasmons are: none under 8 eV (a zero at 1.21 eV is too damped) along a, 7.89 eV along b and none under 8 eV (a zero at 0.56 eV is too damped) along c.", "Up to 8 eV, the mean ε₂ of the transitions between bands has local peaks of 21 at 1.8 eV and 16 at 3.2 eV. For light polarised along b, the ε₂ of the transitions between bands is already over 1 at 0.3 eV, the lowest energy that is looked at, so no onset is given. A clear window, in which it stays under 1 just above the plasmon, is looked for only where the plasmon lies under 5 eV.", "At 633 nm, by axis, ε is −6.6 + 25i along a, −12 + 22i along b and 11 + 12i along c. Depending on the polarisation, it reflects 62% along a, 67% along b and 40% along c, a contrast of 27 points.", "The absorption of a small sphere of it in water has no strong, clear peak between 0.5 and 5 eV, but rises to 111 μm² per μm³ by 5 eV. The sphere's plasmon needs ε₁ near −3.5 and a small ε₂.", "From 0.66 eV to 0.90 eV the crystal is hyperbolic: ε₁ is negative for one polarisation and positive for another, and in both larger in size than ε₂. The loss matters least at 0.72 eV, where ε is −37 + 24i along a, −60 + 34i along b and 7.5 + 4.2i along c. Its lower end is set by the positive ε₁, and just beyond it ε is 4.5 + 4.9i along c. Its upper end is set by the negative ε₁, and just beyond it ε is −28 + 29i along b."]}, "run_times": {"this_property": ["r²SCAN single point with independent-particle optics (5 atoms, 600 k-points, 80 bands, k·p interpolation between the k-points): 1.7 min on 4 vCPUs (Intel Xeon)."]}}